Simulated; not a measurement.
{"formula": "PrBiO2Cl2", "space_group": "P4mm", "property": "relaxed structure and formation energy", "method": {"name": "r²SCAN", "program": "Our DFT code, and our DFT code for spin–orbit coupling", "known_error": "On compounds of trivalent lanthanides with 4f in the core in our tests, it missed measured volumes by 1.5% and five formation enthalpies by 0.1 eV per atom on average. Its competing phases and elements may have used any of our builds. Put on one zero, their energies agreed within 0.13 meV per atom in nine of ten, but about one magnetic run in fifty ended in another state."}, "notes": ["A learned potential took the relaxation's first steps, and DFT finished it. No distortion of lower symmetry was looked for, except any that an order of spins or orbitals brings, so the crystal may be unstable against one.", "The values with spin–orbit coupling rest on a further run, with no atom moved. All the others leave it out. In our tests on four compounds of Pb, formation energies lay 0.12 eV per atom below measured enthalpies on average without the coupling, and 0.03 below with it.", "The hull is built from a list of measured and predicted phases of these elements, in the same method. Most of those were relaxed by a learned potential and then loosely by DFT, which in a few left the potential's cell as it was.", "A label such as Cl1 counts that element's sites, in the structure's order.", "Our list of phases has no other structure of this formula, so none was compared.", "Pr is calculated as trivalent, with its 4f electrons held in the core, so their moment and levels are left out. Its PAW file is pslibrary's, regenerated with an added f projector that was set by agreement with VASP.", "The gap in r²SCAN is usually too narrow, unless a real 4f level lies inside it.", "With spin–orbit coupling a gap in r²SCAN is usually too narrow, so it needn't be nearer the real one than the gap without."], "values": {"formation_energy_eV_per_atom": -2.395, "energy_above_hull_meV_per_atom": 0, "band_gap_eV": 3.02, "gap_is_direct": false, "least_direct_gap_eV": 3.22, "density_g_per_cm3": 6.63, "volume_Å3_per_atom": 18.91, "magnetic_order_without_4f_moments": "none", "formation_energy_with_spin_orbit_eV_per_atom": -2.318, "band_gap_with_spin_orbit_eV": 2.63, "least_direct_gap_with_spin_orbit_eV": 2.83, "dimensions_of_bonding": 3, "is_polar": true, "nearest_neighbours_Å": {"Bi–O": 2.3, "Pr–O": 2.4, "Pr–Cl": 3.05}, "neighbours": {"Pr": "4 O at 2.40 Å and 5 Cl (4 at 3.05 and 1 at 3.08 Å)", "Bi": "4 O at 2.30 Å and 4 Cl at 3.23 Å [1 more Cl at 3.50 Å]", "O": "2 Bi at 2.30 Å and 2 Pr at 2.40 Å", "Cl1": "1 Pr at 3.08 Å and 4 Bi at 3.23 Å", "Cl2": "4 Pr at 3.05 Å"}, "shortest_distances_of_other_pairs_Å": {"Pr–Bi": 3.75, "Pr–Pr": 3.99, "Bi–Bi": 3.99}, "lowest_mixture_of_other_formulas": [{"formula": "BiOCl", "space_group": "P4/nmm", "share_of_atoms": 0.5, "formation_energy_eV_per_atom": -1.415, "structure_is_from": "the Materials Project"}, {"formula": "PrOCl", "space_group": "P4/nmm", "share_of_atoms": 0.5, "formation_energy_eV_per_atom": -3.365, "structure_is_from": "the Materials Project"}], "energy_above_that_mixture_meV_per_atom": -6}, "structure": {"cell": {"a": 3.993, "c": 7.114}, "sites": [["Pr", "1a", 0, 0, 0], ["Bi", "1b", 0.5, 0.5, 0.3473], ["O", "2c", 0.5, 0, 0.1877], ["Cl", "1a", 0, 0, 0.5673], ["Cl", "1b", 0.5, 0.5, 0.8396]], "relaxed_in": "r²SCAN", "before_relaxation": {"source": "a calculated one, made by putting other elements into a structure from the Materials Project or the Crystallography Open Database and relaxing it with the learned potential PET-OMat", "space_group": "P4mm", "cell": {"a": 4.018, "c": 7.169}, "sites": [["Pr", "1a", 0, 0, 0], ["Bi", "1b", 0.5, 0.5, 0.3463], ["O", "2c", 0.5, 0, 0.1847], ["Cl", "1a", 0, 0, 0.5687], ["Cl", "1b", 0.5, 0.5, 0.8394]]}}, "notes_on_the_results": {"notes": ["Through its 4 O and 5 Cl, Pr shares faces with 4 Pr, edges with 4 Bi, and corners with 4 Pr and 4 Bi. Through its 4 O and 4 Cl, Bi shares faces with 4 Bi, edges with 4 Pr, and corners with 4 Pr and 4 Bi.", "The formation energy is relative to double hcp Pr, rhombohedral Bi, O₂ molecules and Cl₂ molecules.", "The relaxed crystal is itself among the listed phases, one from OQMD.", "Formation energies here have false steps from one lanthanide to the next. In our tests against measurement, and relative to La₂O₃, the sesquioxides in plain r²SCAN are bound too weakly by 0.4 eV for each Pr, 0.25 for Nd and 0.1 for Sm, and too strongly for Tb to Tm. The steps are smaller in alloys. The energy above the hull mostly cancels these steps. These calculations overstate the lanthanides' contraction. In our r²SCAN tests against measured cells, insulators' volumes were typically 2% too large with Pr or Nd and 1 to 2% too small with Dy to Tm, against 0.5% too large with Y, La or Lu. Pr's filled 4f level can really lie above the anions' bands, and narrow the gap greatly. Pr₂O₃'s measured optical gap is 3.9 eV (quoted by Boust et al., arXiv:2110.00400), while in our test HSE06 gave 5.3 with Pr's 4f shell frozen.", "No moments survive from a start with parallel spins.", "The band gap is indirect, from R to Z. The least direct gap lies at Z.", "The earlier builds can't add it with PAW files that hold 4f electrons in the core. The two runs' gaps are 2.64 eV with the coupling and 3.04 eV without it, and the gap that is given adds that change to the ground state's own."]}, "run_times": {"relaxation_and_ground_state": ["The learned potential PET-OMat, first guess at the structure, which DFT may not use (6 atoms): 9 s on 4 vCPUs (AMD EPYC).", "Our DFT code, r²SCAN single point (6 atoms, 72 k-points, spin-polarised): 13 s on 4 vCPUs (Intel Xeon).", "Our DFT code, r²SCAN relaxation, 2 runs (6 atoms): 19 s (384 k-points, 2 steps) and 22 s (72 k-points, 7 steps) on 4 vCPUs (Intel Xeon).", "Our DFT code, r²SCAN single point with band energies, 2 runs (6 atoms, 72 k-points): 9 s (bands at 31 k-points) and 14 s (bands at 72 k-points) on 4 vCPUs (Intel Xeon).", "Our DFT code, r²SCAN single point with band energies (6 atoms, 75 k-points, bands at 10 k-points): 10 s on 4 vCPUs (Intel Xeon).", "Our DFT code, r²SCAN+SOC single point with band energies (6 atoms, 75 k-points, bands at 10 k-points, with a search for the band edges over many further k-points): 31 s on 4 vCPUs (Intel Xeon).", "Together these used 8.5 vCPU-minutes."]}}